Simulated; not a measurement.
{"formula": "ScMgInSn", "space_group": "Pmmm", "property": "optical response and colour of a metal", "method": {"name": "r²SCAN", "program": "dft", "known_error": "In our tests on 21 metals, its reflectance near 633 nm missed the measured one by 4 percentage points in the median, but by 19 to 28 in copper, TiN and AuAl₂, and in an earlier test by 38 in VN."}, "notes": ["The spectrum is that of independent particles, without local fields or spin–orbit coupling. The free electrons' damping isn't calculated, but taken as 0.1 eV. The transitions between bands are smeared by 0.1 eV, and their lifetimes, which would smooth peaks and dips, are left out.", "A reflectance is a flat surface's at normal incidence, and the colour is that of its mirror reflection in daylight. They and ε are means over polarisations. The film is free-standing and has that mean ε, and the sunlight is AM1.5G. The sphere is far smaller than the wavelength, and a value for a range is a mean over photon energy.", "The lowest plasmon is taken as the first energy at which ε₁ rises through zero with an ε₂ under 2, or under 5 if that zero is sharp. The strongest peak of energy loss can lie far higher. Over 8 eV ε₁ often grazes zero, so the plasmon can be many eV wide, and another zero could have counted. Its energy hasn't been tested against measurement."], "structure": {"cell": {"a": 4.297, "b": 4.5, "c": 4.583}, "sites": [["Sc", "1a", 0, 0, 0], ["Mg", "1g", 0, 0.5, 0.5], ["In", "1d", 0.5, 0, 0.5], ["Sn", "1f", 0.5, 0.5, 0]], "relaxed_in": "r²SCAN", "starting_structure": "a calculated one from the Alexandria database"}, "values": {"unscreened_plasma_energy_of_free_electrons_eV": 5.61, "least_unscreened_plasma_energy_over_polarisations_eV": 5.53, "polarisation_of_plasmon_and_onset": "none, as they are those of the mean ε", "lowest_plasmon_eV": 13.11, "interband_onset_eV": null, "reflectance_percent": {"450 nm": 56, "550 nm": 62, "633 nm": 66, "650 nm": 66}, "permittivity_at_633_nm": {"ε1": -11, "ε2": 25}, "interband_ε2": {"0.5 eV": 41, "0.75 eV": 25, "1 eV": 24, "1.25 eV": 24, "1.5 eV": 36, "2 eV": 23, "3 eV": 13, "5 eV": 7.9}, "plasmonic_quality_−ε1/ε2_at_633_nm": 0.42, "colour_CIELAB": {"L*": 83, "a*": 0, "b*": 6, "C*": 6}, "sunlight_absorbed_by_an_opaque_piece_percent": 36, "daylight_through_a_10_nm_film_percent": 21, "width_of_hyperbolic_range_eV": 0.0, "absorption_of_a_small_sphere_in_water_um2_per_um3": {"400 to 700 nm": 16, "700 to 1350 nm": 4.7}, "mean_interband_ε2_from_800_to_2500_nm": 28}, "ground_state": {"method": "r²SCAN", "program": "dft", "energy_above_hull_meV_per_atom": 41, "magnetic_order": "none"}, "notes_on_the_results": {"notes": ["The free electrons' plasma energy is 5.61 eV (5.7 along a, 5.6 along b and 5.5 along c). The mean ε₁ first rises through zero at 1.23 eV, but with an ε₂ of 25 that is too damped to count as a plasmon. The lowest zero that is sharp, or has little loss, is the plasmon at 13.11 eV.", "Up to 8 eV, the mean ε₂ of the transitions between bands has a local peak of 35 at 1.6 eV. It is already over 1 at 0.3 eV, the lowest energy that is looked at, so no onset is given. A clear window, in which it stays under 1 just above the plasmon, is looked for only where the plasmon lies under 5 eV.", "At 633 nm, depending on the polarisation, it reflects 62% along a, 66% along b and 69% along c, a contrast of 8 points by the unrounded values.", "The absorption of a small sphere of it in water has no strong, clear peak between 0.5 and 5 eV, but rises to 57 μm² per μm³ by 5 eV. The sphere's plasmon needs ε₁ near −3.5 and a small ε₂.", "From 3.12 eV to 4.04 eV, ε₁ is negative for one polarisation and positive for another, and that is the widest of several such stretches. But to count as hyperbolic it has to be larger in size than ε₂ in both, and no such range is 0.05 eV wide. Within that stretch it comes nearest at 3.44 eV, where ε is 2.2 + 11i along a, −5.2 + 12i along b and −4.3 + 14i along c."]}, "run_times": {"this_property": ["r²SCAN single point with independent-particle optics (4 atoms, 686 k-points, 56 bands, k·p interpolation between the k-points): 61 s on 4 vCPUs (AMD EPYC)."]}}